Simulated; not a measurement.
{"formula": "CaMg5Cu2", "space_group": "Immm", "property": "relaxed structure and formation energy", "method": {"name": "r²SCAN", "program": "dft", "known_error": "On alloys and other crystals with few anions or none in our tests, it missed measured formation enthalpies by 0.05 eV per atom and volumes by 1.5% on average. Its competing phases and elements may have used any of our builds. Put on one zero, their energies agreed within 0.13 meV per atom in nine of ten, but about one magnetic run in fifty ended in another state."}, "notes": ["A learned potential took the relaxation's first steps, and DFT finished it. No distortion of lower symmetry was looked for, except any that an order of spins or orbitals brings, so the crystal may be unstable against one.", "The hull is built from a list of measured and predicted phases of these elements, in the same method. Most of those were relaxed by a learned potential and then loosely by DFT, which in a few left the potential's cell as it was.", "In our tests the cohesive energies of 22 transition metals missed by 0.4 eV per atom on average, and a compound carries its elements' errors in proportion.", "The states at the Fermi level are averaged over about 0.1 eV.", "A label such as Mg1 counts that element's sites, in the structure's order.", "The formation energy is relative to fcc Ca, hcp Mg and fcc Cu.", "Our list of phases has no other structure of this formula, so none was compared."], "structure": {"cell": {"a": 4.195, "b": 8.157, "c": 10.092}, "sites": [["Ca", "2a", 0, 0, 0], ["Mg", "2d", 0.5, 0, 0.5], ["Mg", "8l", 0, 0.1863, 0.3388], ["Cu", "4j", 0.5, 0, 0.24]], "relaxed_in": "r²SCAN", "before_relaxation": {"source": "a calculated one from the Alexandria database", "space_group": "Immm", "cell": {"a": 4.349, "b": 8.104, "c": 9.946}, "sites": [["Ca", "2a", 0, 0, 0], ["Mg", "2d", 0.5, 0, 0.5], ["Mg", "8l", 0, 0.185, 0.3388], ["Cu", "4j", 0.5, 0, 0.2375]]}}, "values": {"formation_energy_eV_per_atom": -0.048, "energy_above_hull_meV_per_atom": 64, "cohesive_energy_eV_per_atom": 2.35, "band_gap_eV": 0.0, "states_at_fermi_level_per_eV_per_atom": 0.45, "unenhanced_sommerfeld_coefficient_mJ_per_K2_per_mol_of_atoms": 1.06, "density_g_per_cm3": 2.78, "volume_Å3_per_atom": 21.58, "magnetic_order": "none", "dimensions_of_bonding": 3, "is_polar": false, "nearest_neighbours_Å": {"Mg–Cu": 2.62, "Ca–Cu": 3.2}, "neighbours": {"Ca": "4 Cu at 3.20 Å and 12 Mg (8 at 3.69 and 4 at 3.74 Å)", "Mg1": "2 Cu at 2.62 Å (180° apart) and 8 Mg at 3.06 Å", "Mg2": "3 Cu (1 at 2.68 and 2 at 2.78 Å), 6 Mg at 2.95 to 3.25 Å and 3 Ca (2 at 3.69 and 1 at 3.74 Å)", "Cu": "7 Mg (1 at 2.62, 2 at 2.68 and 4 at 2.78 Å) and 2 Ca at 3.20 Å"}, "lowest_mixture_of_other_formulas": [{"formula": "Mg2Cu", "space_group": "Fddd", "share_of_atoms": 0.5, "formation_energy_eV_per_atom": -0.095, "structure_is_from": "the Materials Project"}, {"formula": "CaMg2", "space_group": "P6_3/mmc", "share_of_atoms": 0.375, "formation_energy_eV_per_atom": -0.131, "structure_is_from": "the Materials Project"}, {"formula": "MgCu2", "space_group": "Fd-3m", "share_of_atoms": 0.125, "formation_energy_eV_per_atom": -0.126, "structure_is_from": "the Materials Project"}], "energy_above_that_mixture_meV_per_atom": 64}, "notes_on_the_results": {"notes": ["No moments survive from a start with parallel spins."]}, "run_times": {"relaxation_and_ground_state": ["The learned potential PET-MAD, first guess at the structure, which DFT may not use (8 atoms): 11 s on 4 vCPUs (AMD EPYC).", "r²SCAN single point, 4 runs (8 atoms): from 13 s (288 k-points, light settings) to 39 s (540 k-points) on 4 vCPUs (Intel Xeon), summing to 88 s.", "r²SCAN relaxation (8 atoms, 288 k-points, 6 steps): 14 s on 16 vCPUs (Intel Xeon).", "r²SCAN single point with band energies (8 atoms, 288 k-points, bands at 210 k-points): 8 s on 16 vCPUs (Intel Xeon).", "Together these used 12 vCPU-minutes."]}}